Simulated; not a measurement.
{"formula": "Pt6Al2B", "space_group": "Fm-3m", "property": "electric field gradients and quadrupole couplings", "method": {"name": "r²SCAN", "program": "dft", "known_error": "These runs use's own PAW data, which differ from the ground state's."}, "notes": ["The gradients are for atoms at rest. Vzz is the tensor's principal value of largest size.", "Spin–orbit coupling is left out, which can move the gradients at and beside Pt. In our tests it moved some heavy elements' by next to nothing, and Bi's in Bi₂Se₃ by over half.", "We haven't compared a gradient at Pt with measurement, so the known error doesn't cover it."], "structure": {"cell": {"a": 8.032}, "sites": [["Pt", "24e", 0.2563, 0, 0], ["Al", "8c", 0.25, 0.25, 0.25], ["B", "4a", 0, 0, 0]], "relaxed_in": "r²SCAN", "starting_structure": "a calculated one from the Alexandria database"}, "values": {"sites": {"Pt": {"Vzz_1e21_V_per_m2": -9.25, "asymmetry": 0.0, "Vzz_axis": "along ⟨100⟩ (towards a neighbouring B)"}, "Al": {"Vzz_1e21_V_per_m2": 0.0}, "B": {"Vzz_1e21_V_per_m2": 0.0}}}, "ground_state": {"method": "r²SCAN", "program": "dft", "energy_above_hull_meV_per_atom": 109, "magnetic_order": "none"}, "notes_on_the_results": {"notes": ["Among the atoms of Pt, Vzz lies along 3 different directions.", "By Löwdin's projections in the DFT code, Pt's d orbitals hold 8.99 electrons, and dxy + dx²−y² − (dxz + dyz)/2 − dz² is +0.20, with z along the axis of Vzz. These counts move charge from anions to cations, so they compare only between sites with like neighbours, and to about 0.03 electron. A positive imbalance makes Vzz more positive, but uneven p orbitals, which aren't counted, often outweigh it.", "The gradient at Pt is what is left of large parts that cancel."]}, "run_times": {"this_property": ["r²SCAN single point with electric field gradients (9 atoms, 15×15×15 k-mesh): 40 s on 4 vCPUs (Intel Xeon).", "r²SCAN single point with electric field gradients on a coarser k-mesh as a check (9 atoms, 11×11×11 k-mesh): 28 s on 4 vCPUs (Intel Xeon).", "r²SCAN single point (9 atoms, 9×9×9 k-mesh): 10 s on 4 vCPUs (Intel Xeon).", "Together these used 5.2 vCPU-minutes."]}}